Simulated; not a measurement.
{"formula": "Ca(SCN)2·2H2O", "space_group": "Pnma", "property": "Seebeck coefficient against doping and temperature", "of": {"carriers": "holes"}, "method": {"name": "Boltzmann equation at a constant relaxation time, on r²SCAN's bands with spin–orbit coupling and without rVV10", "program": "The DFT code and BoltzTraP2 26.3.1", "known_error": "In our only tests with gaps over 1 eV in r²SCAN, on three oxides and TiCoSb, whose gaps reach 2.2 eV, it fell short of all 14 measured coefficients, typically by a third. Our checks add no k-points between the lines that a note describes, so a value can occasionally be off by several times what they show, above all where many bands cross near an edge, as in a supercell."}, "notes": ["Each mass is that of one parabolic band with as many holes and the same conductivity or Seebeck coefficient.", "While one sign of carrier conducts, the coefficient depends on how the relaxation time changes with energy, and not on its length. The second set of values has scattering in proportion to the density of states, which in doped crystals missed measurements by more, nearly always falling short, and sometimes had the wrong sign.", "Doping only moves the Fermi level in the static crystal's bands, which is crude at 10²¹ per cm³. Phonon drag and polarons are left out, and whether the crystal can be so doped or so heated isn't calculated.", "The remaining notes are on the crystal's structure and ground state.", "The gap in r²SCAN+rVV10 is typically 20 to 30% too narrow, by our tests."], "caution": "Some of these results are doubtful; see the notes after them.", "structure": {"cell": {"a": 12.594, "b": 7.725, "c": 7.245}, "sites": [["Ca", "4c", 0.0456, 0.25, 0.0387], ["C", "4c", 0.1135, 0.25, 0.5727], ["C", "4c", 0.3679, 0.25, 0.0826], ["O", "8d", 0.103, 0.5523, 0.0662], ["N", "4c", 0.0644, 0.25, 0.7101], ["N", "4c", 0.4268, 0.25, 0.2074], ["H", "8d", 0.124, 0.5836, 0.1921], ["H", "8d", 0.1664, 0.5793, -0.0069], ["S", "4c", 0.1872, 0.25, 0.3868], ["S", "4c", 0.2823, 0.25, 0.9128]], "relaxed_in": "r²SCAN+rVV10", "starting_structure": "a measured one from the Crystallography Open Database"}, "values": {"net_doping_per_cm3": [1e+18, 1e+19, 1e+20, 1e+21], "seebeck_coefficient_microvolt_per_K": {"300 K": [711, 513, 315, 122], "600 K": [770, 571, 373, 175], "900 K": [800, 601, 402, 203]}, "seebeck_coefficient_with_scattering_by_density_of_states_microvolt_per_K": {"300 K": [700, 502, 304, 111], "600 K": [760, 562, 363, 167], "900 K": [790, 592, 393, 194]}, "seebeck_coefficient_by_axis_microvolt_per_K": {"a": {"300 K": [null, null, null, null], "600 K": [null, null, null, null], "900 K": [862, 663, null, 284]}, "b": {"300 K": [713, 514, 316, 122], "600 K": [769, 571, 372, 173], "900 K": [795, 596, 398, 197]}, "c": {"300 K": [694, 496, 301, 148], "600 K": [816, 617, 421, 238], "900 K": [900, 702, 504, 313]}}, "conductivity_over_relaxation_time_1e18_per_ohm_m_s": {"300 K": [0.013, 0.13, 1.3, 12], "600 K": [0.012, 0.12, 1.2, 12], "900 K": [0.011, 0.11, 1.1, 11]}, "conductivity_over_relaxation_time_by_axis_1e18_per_ohm_m_s": {"a": {"300 K": [null, null, null, null], "600 K": [null, null, null, null], "900 K": [0.0011, 0.011, null, 1.1]}, "b": {"300 K": [0.036, 0.36, 3.6, 35], "600 K": [0.034, 0.34, 3.4, 33], "900 K": [0.031, 0.31, 3.1, 30]}, "c": {"300 K": [0.00064, 0.0063, 0.062, 0.55], "600 K": [0.00065, 0.0065, 0.066, 0.69], "900 K": [0.00086, 0.0086, 0.087, 0.95]}}, "fermi_level_below_the_valence_band_top_eV": {"300 K": [-0.16, -0.1, -0.03, 0.05], "600 K": [-0.36, -0.24, -0.12, 0.03], "900 K": [-0.57, -0.39, -0.21, -0.01]}, "conductivity_mass_in_electron_masses": {"300 K": [2.2, 2.2, 2.2, 2.3], "600 K": [2.4, 2.4, 2.4, 2.4], "900 K": [2.6, 2.6, 2.6, 2.6]}, "seebeck_mass_in_electron_masses": {"300 K": [5.4, 5.4, 5.3, 4.6], "600 K": [4.3, 4.2, 4.2, 3.9], "900 K": [3.6, 3.6, 3.5, 3.3]}, "highest_power_factor_over_relaxation_time_1e10_W_per_m_K2_s": {"300 K": 20, "600 K": 35, "900 K": 44}, "doping_at_that_power_factor_per_cm3": {"300 K": 6e+20, "600 K": 1e+21, "900 K": 1e+21}, "seebeck_coefficient_at_that_power_factor_microvolt_per_K": {"300 K": 168, "600 K": 175, "900 K": 203}, "gap_of_these_bands_eV": 4.36}, "ground_state": {"method": "r²SCAN+rVV10", "program": "dft", "energy_above_hull_meV_per_atom": 145, "magnetic_order": "none"}, "notes_on_the_results": {"notes": ["The bands have a gap of 4.36 eV, against a gap of 4.36 eV without spin–orbit coupling.", "The sums count the calculated bands' states within 1.2 eV of the band edges, with BoltzTraP2's limit on the Fermi function's argument (fd._FD_XMAX) set to 60. For the second set, our script finds the mean squared velocity at each energy in bins of 0.005 meV, on up to eight randomly shifted k-meshes.", "BoltzTraP2 interpolated the bands from 161 k-points that symmetry leaves distinct, and misses further points near the edges by about 2 meV. The crystal's lattice planes lie up to 12.6 Å apart, so each k-point near a band edge was put on a line of 12 across the zone, at right angles to those planes. As a check, the sums were repeated with lines of half as many, and with a Fourier series that is smoother from one line to the next, each time with other random shifts. That changes the given tables of Seebeck coefficients and conductivities by 5% or less, with a coefficient's size taken as at least 86 μV/K and at most 500. Any that it changes by over 5%, or doesn't give, is null, as is an axis's coefficient wherever its conductivity is. So is any mass or power factor that rests on one, or itself changes by over 10%, or whose best doping isn't settled.", "The values without an axis are for grains of all orientations side by side. It can conduct under 5% as well along a and along c as it does at best, so the coefficient there is of little use.", "The highest power factor is sought among the dopings of 10¹⁷ to 10²¹ per cm³ that give the coefficient the carriers' own sign, and leave the Fermi level within 0.5 eV of the gap. At 600 and 900 K it is still rising at one of those limits."]}, "run_times": {"this_property": ["r²SCAN single point (52 atoms, 18 k-points): 25 s on 4 vCPUs (AMD EPYC).", "r²SCAN single point (52 atoms, 75 k-points): 14 s on 16 vCPUs (AMD EPYC).", "r²SCAN single point with band energies, 2 runs (52 atoms, 18 k-points): 12 s (bands at 4 k-points) and 25 s (bands at 36 k-points) on 16 vCPUs (AMD EPYC).", "r²SCAN+SOC single point with band energies, 2 runs (52 atoms, 18 k-points): 72 s (bands at 18 k-points) and 3.4 min (bands at 83 k-points) on 16 vCPUs (Intel Xeon).", "r²SCAN+SOC single point with band energies (52 atoms, 18 k-points, bands at 90 k-points): 3.8 min on 16 vCPUs (Intel Xeon).", "BoltzTraP2, band interpolation and Boltzmann transport, 3 runs (52 atoms, 32 bands): from 22 s to 35 s (both of those: 161 irreducible k-points) on 4 vCPUs (AMD EPYC), summing to 85 s.", "Together these used 2.6 vCPU-hours."]}}